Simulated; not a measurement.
{"formula": "AgCu3Cl4", "space_group": "I-42m", "property": "relaxed structure and formation energy", "method": {"name": "r²SCAN", "program": "dft", "known_error": "On oxides and halides in our tests, it missed measured formation enthalpies by 0.07 eV per atom and volumes by 1% on average. Its competing phases and elements may have used any of our builds. Put on one zero, their energies agreed within 0.13 meV per atom in nine of ten, but about one magnetic run in fifty ended in another state."}, "notes": ["A learned potential took the relaxation's first steps, and DFT finished it. No distortion of lower symmetry was looked for, except any that an order of spins or orbitals brings, so the crystal may be unstable against one.", "The hull is built from a list of measured and predicted phases of these elements, in the same method. Most of those were relaxed by a learned potential and then loosely by DFT, which in a few left the potential's cell as it was.", "In our tests the cohesive energies of 22 transition metals missed by 0.4 eV per atom on average, and a compound carries its elements' errors in proportion.", "A label such as Cu1 counts that element's sites, in the structure's order.", "The formation energy is relative to fcc Ag, fcc Cu and Cl₂ molecules.", "Our list of phases has no other structure of this formula, so none was compared.", "r²SCAN binds monovalent Cu in halides too weakly against divalent Cu and the metal, by 0.3 to 0.5 eV for each Cu atom in our tests against measurement. So it makes the real CuCl, CuBr and CuI unstable, and halides with less Cu too stable.", "r²SCAN puts Cu's and Ag's filled d levels too high, so such a compound's gap is typically 1 to 2 eV too narrow, and can close."], "structure": {"cell": {"a": 5.546, "c": 10.852}, "sites": [["Ag", "2a", 0, 0, 0], ["Cu", "2b", 0, 0, 0.5], ["Cu", "4d", 0, 0.5, 0.25], ["Cl", "8i", 0.2289, 0.2289, 0.3649]], "relaxed_in": "r²SCAN", "before_relaxation": {"source": "a calculated one from the Alexandria database", "space_group": "I-42m", "cell": {"a": 5.581, "c": 11.078}, "sites": [["Ag", "2a", 0, 0, 0], ["Cu", "2b", 0, 0, 0.5], ["Cu", "4d", 0, 0.5, 0.25], ["Cl", "8i", 0.229, 0.229, 0.3651]]}}, "values": {"formation_energy_eV_per_atom": -0.56, "energy_above_hull_meV_per_atom": 56, "cohesive_energy_eV_per_atom": 3.03, "band_gap_eV": 0.76, "gap_is_direct": true, "least_direct_gap_eV": 0.76, "density_g_per_cm3": 4.38, "volume_Å3_per_atom": 20.86, "magnetic_order": "none", "dimensions_of_bonding": 3, "is_polar": false, "nearest_neighbours_Å": {"Cu–Cl": 2.32, "Ag–Cl": 2.58}, "neighbours": {"Ag": "4 Cl at 2.58 Å [AgCl₄ tetrahedron]", "Cu1": "4 Cl at 2.32 Å [CuCl₄ tetrahedron, angles 102 to 114°]", "Cu2": "4 Cl at 2.33 Å [CuCl₄ tetrahedron, angles 107 to 115°]", "Cl": "3 Cu (1 at 2.32 and 2 at 2.33 Å) and 1 Ag at 2.58 Å"}, "shortest_distances_of_other_pairs_Å": {"Ag–Cu": 3.88, "Cu–Cu": 3.88}, "lowest_mixture_of_other_formulas": [{"formula": "Cu3Cl4", "space_group": "I-42m", "share_of_atoms": 0.656, "formation_energy_eV_per_atom": -0.693, "structure_is_from": "OQMD"}, {"formula": "AgCl", "space_group": "Fm-3m", "share_of_atoms": 0.25, "formation_energy_eV_per_atom": -0.642, "structure_is_from": "the Materials Project"}, {"formula": "Cu", "share_of_atoms": 0.094}], "energy_above_that_mixture_meV_per_atom": 56}, "notes_on_the_results": {"notes": ["Through its 4 Cl, Ag shares corners with 12 Cu. Through its 4 Cl, each Cu shares corners with 4 Ag and 8 Cu (Cu–Cl–Cu 113 to 115°).", "No lower state came from starting with parallel or opposed spins.", "The band gap is direct, at Γ."]}, "run_times": {"relaxation_and_ground_state": ["The learned potential PET-MAD, first guess at the structure, which DFT may not use (8 atoms): 11 s on 4 vCPUs (AMD EPYC).", "r²SCAN single point, 5 runs (8 atoms): from 9 s (75 k-points, light settings) to 30 s (245 k-points) on 4 vCPUs (Intel Xeon), summing to 99 s.", "r²SCAN relaxation (8 atoms, 147 k-points, 5 steps): 18 s on 4 vCPUs (Intel Xeon).", "r²SCAN single point with band energies, 2 runs (8 atoms, 147 k-points): 18 s (bands at 3 k-points) and 42 s (bands at 90 k-points) on 4 vCPUs (Intel Xeon).", "Together these used 13 vCPU-minutes."]}}